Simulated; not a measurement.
{"formula": "Hg(SeH)Br", "space_group": "Cm", "property": "orbital make-up of the electronic states", "method": {"name": "r²SCAN+rVV10, with Löwdin's projections of the states", "program": "our DFT code", "known_error": "In our tests on 61 crystals, our DFT code and VASP agreed within 0.05 eV on a centre and 1 point on a share nine times in ten, but another choice of orbitals often changes a share by 10 to 60% of itself, and typically moves a centre by 0.1 eV, or by 0.3 for an early metal's d and 0.7 for a metal's p."}, "notes": ["Our DFT code projects the states on free atoms' orbitals, made orthogonal by Löwdin's method, and our own script averages over energy, so counts and shares are approximate.", "A shell's centre is the mean energy of the middle 80% of its filled states, over all its element's atoms, and its marks are the means around their 10% and 90% points. Its count includes its share of the bonds, so a formally empty shell has one too.", "Energies are from the valence-band top, and states are counted down to −12 eV, or −17 for Hg 5d, Se 4p and Br 4p. A shell may have gaps between its marks, so its centre is a mean and needn't be a level. Weight in a distant band can pull a mark far out, and the centre too.", "The shares of the highest filled and the lowest empty state are means over any states that are degenerate with them. Those within 0.3 eV can differ, since a flatter band nearby can outweigh that state.", "These states are calculated without spin–orbit coupling, which would split Br 4p, Hg 5d and Se 4p.", "The remaining notes are on the crystal's structure and ground state.", "The gap in r²SCAN+rVV10 is typically 20 to 30% too narrow, by our tests."], "caution": "Some of these results are doubtful; see the notes after them.", "values": {"filled_shells": {"Hg 5d": {"electrons_per_atom": 9.9, "centre_eV": -6.31, "lower_mark_eV": -6.7, "upper_mark_eV": -5.1}, "H 1s": {"electrons_per_atom": 0.6, "centre_eV": -4.8, "lower_mark_eV": -6.5, "upper_mark_eV": -2.8}, "Se 4p": {"electrons_per_atom": 4.6, "centre_eV": -2.74, "lower_mark_eV": null, "upper_mark_eV": -0.5}, "Br 4p": {"electrons_per_atom": 5.5, "centre_eV": -1.73, "lower_mark_eV": -4.1, "upper_mark_eV": -0.8}}, "shares_within_0.3_eV_of_the_valence_band_top_percent": {"Se 4p": 60, "Br 4p": 29, "Hg 5d": 9, "the rest": 2}, "shares_within_0.3_eV_of_the_conduction_band_bottom_percent": {"Se 4p": 28, "Br 4p": 9, "H 1s": 3, "Hg 5d": 2, "the rest": 57}, "shares_of_the_highest_filled_state_percent": {"Se 4p": 51, "Br 4p": 39, "Hg 5d": 9, "the rest": 1}, "shares_of_the_lowest_empty_state_percent": {"Se 4p": 29, "Br 4p": 7, "H 1s": 4, "Hg 5d": 2, "the rest": 58}}, "structure": {"cell": {"a": 7.767, "b": 4.181, "c": 7.368, "beta": 123.69}, "sites": [["Hg", "2a", 0, 0, 0], ["H", "2a", 0.3022, 0, 0.607], ["Se", "2a", 0.2733, 0, 0.7905], ["Br", "2a", 0.3781, 0, 0.3236]], "relaxed_in": "r²SCAN+rVV10", "starting_structure": "a calculated one from the Alexandria database"}, "ground_state": {"method": "r²SCAN+rVV10", "program": "our DFT code", "energy_above_hull_meV_per_atom": 72, "magnetic_order": "none"}, "notes_on_the_results": {"notes": ["Part of Se 4p lies far down, among the s bands, which pull its lower mark down to −6.1 eV, so that isn't given as a value.", "The rest of the states lies in shells that aren't named, such as most elements' outer s, or in no orbital, as between the atoms. At the conduction-band bottom it is so large that the named shells are a poor description. Most metals' empty p shells aren't projected on, so their neighbours' counts and shares take in part of that weight."]}, "run_times": {"this_property": ["Our DFT code, r²SCAN+rVV10 single point with density of states (4 atoms, 7×7×7 k-mesh, 16×16×16 k-mesh for the density of states): 41 s on 16 vCPUs (Intel Xeon)."]}}